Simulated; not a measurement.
{"property": "capture of carriers at a defect's level", "host": "monoclinic HfO₂", "formula": "HfO2", "space_group": "P2_1/c", "defect": "Rh on a site of Hf", "symbol": "Rh_Hf", "level": "(-1/-2)", "series": ["Capture at the levels of Rh_Hf in monoclinic HfO₂", "Capture at the (-1/-2) level of Rh_Hf in monoclinic HfO₂, alone and with a neighbouring defect", "Capture at the (-1/-2) level of defects on a site of Hf in monoclinic HfO₂", "Capture at the (-1/-2) level of Rh on a cation's site, in several hosts"], "method": "Every value is calculated by DFT, and not measured, in our plane-wave PAW DFT code. Each is under its method's name: the screened hybrid HSE06; DD-r²SCAN, which is r²SCAN with a share of 1/ε∞ = 0.22 of unscreened exact exchange; the middle-range hybrid HISS; or plain r²SCAN, whose gap is too narrow. The cell has 144 sites, on r²SCAN's lattice, with one mean-value k-point and smooth cutoffs centred on 510 eV (HSE06 and HISS) and 540 eV (DD-r²SCAN and r²SCAN). Each charge's start came from a search of many sites, shapes and spins in r²SCAN and HSE06. HSE06 relaxed those starts. To find two states that a downhill path joins, one charge's structure is then given the other charge and relaxed. Each method relaxed both states at those spins, and followed each along the line through the minima, with closed shells kept unpolarised. Lower electronic states were searched for at both minima's structures, and not at the other points. The points take a looser SCF tolerance than the default, which moved a test's energy by under 0.2 meV. Where the carrier leaves its orbital on the defect, the difference of the two curves is extended as a straight line. Levels have Kumagai and Oba's correction (Phys. Rev. B 89, 195205), and count from that method's own band edges. The ions beyond the cell are added, as a second vibration that a point charge displaces, to the relaxation energies, Huang–Rhys factors, light, barriers and cross-sections. Cross-sections follow Alkauskas, Yan and Van de Walle (Phys. Rev. B 90, 075202), on each method's anharmonic curves. All take HSE06's electron–phonon coupling with the bands within 26 meV of the edge, uncorrected for the cell's charge, and a point charge's Sommerfeld factor at HSE06's harmonic mean mass. That analysis is by our own code. There is no spin–orbit coupling, dispersion term, vibrational entropy or narrowing of the gap by vibrations.", "lab_check": {"result": "This kind missed most of the marks that were set before it was compared with measurements. Only its levels passed. The figures are HSE06's, mostly for Si, Ge and GaN, and no gate oxide or silicon nitride was checked.", "levels": "Passed in HSE06 and DD-r²SCAN, and missed in the other two. 55 of 57 were found, and missed by 0.13 eV on average (10% of the gap), and by up to 0.67. DD-r²SCAN's missed by 0.13, HISS's by 0.18 and r²SCAN's by 0.28. Differences within a host missed by 0.14 eV, which is 90% of their mean size, though those over 0.2 eV had the right sign in 93% of pairs. The only three in oxides (Ga₂O₃ and ZnO) were all about 0.4 eV too shallow (34 to 71% of their depth). HSE06's gaps of GaN and AlN are 8% too narrow, and the other hybrids' 5 to 16% too wide. Oxides' gaps may be further off.", "relaxation_energies": "Missed. 20 were too large by 0.17 eV on average (53% of the measured mean), as an offset and not a factor, and the other hybrids' were larger still. In GaN about 0.07 eV of that comes from how the measured ones are defined. Changes within a host were good to 28%, and those over 0.1 eV had the right sign in 96% of pairs. Ten phonon energies were 37% too low, largely as they leave out the ions beyond the cell.", "light": "Missed. All 16 energies were too low, by 0.45 eV on average (17%; DD-r²SCAN's missed by 12% and HISS's by 11%) and by up to 1.3 in ZnO, though changes over 0.2 eV within a host all had the right sign. Ten widths in GaN were within 11% on average, but their order was unreliable.", "cross_sections": "Missed badly. 30 of 44 got a value. The 16 that release under three times their relaxation energy were off by a median factor of 10, and by up to 10⁵. The other 14 were off by a median factor of about 6,000, and by up to 10¹⁰ or more, nearly all too low, as were all 7 at attractive centres.", "barriers": "Missed. The cross-sections' own had a value for only 11, which missed by 0.02 eV on average, or as much as their size. Of the 16 classical barriers on the curves, 8 were under 0.1 eV, and the rest were 0.12 to 2.3 eV. So a high barrier or a small cross-section here doesn't show that the real capture is slow."}, "known_error": "A random sample, of 69 levels of 25 defects, was repeated in HSE06 in a cell about twice as large, at one k-point. In gaps over 2 eV the levels moved by 0.3% of the gap on average, the relaxation energies by 1.5% of their mean and the barriers by 5% of theirs. In narrower gaps those were 1.3%, 7% and 27%, the last mostly in a few cases. Cross-sections typically moved under twofold, but at worst by over 10⁵ (in Ge). By the later, fuller set of those repeats, about one in nine distances between the minima, and one in seven Huang–Rhys factors, moved by 10% or more. Searching 26 crossings in all coordinates changed their barriers by about 20% of their mean, and lowered 5 by over 0.1 eV. In a small cell, VASP's HSE06 repeated 172 sums of the two relaxation energies to 0.3% of their mean in the wider gaps, and to 0.5% in the narrower. In one more it ended in another electronic state, and was 55% higher. A barrier that rests on an extended curve is rough. Searching 47 defects again, with three times the random moves, found a state that was over 0.1 eV lower at 5 of their 154 stable charges (3%), all in oxides.", "definitions": "Q is the mass-weighted distance along the straight line from the higher charge's minimum (x = 0) to the lower's (x = 1). A charge's relaxation energy is its energy at the other's structure above its own minimum. Its phonon energy is from the cell's curvature along Q about that minimum, and its Huang–Rhys factor counts the phonons in its relaxation. A barrier on the curves is the least classical energy at which the two states meet, with the carrier at its band's edge. Tunnelling or a crossing off the line can make a real activation energy far lower, and a repulsive centre's field adds to it. Marcus's is (released − λ)²/4λ, for the mean relaxation energy λ, where the two are within twofold. A capture is inverted if it releases more than the final charge's relaxation energy. Light's energies are vertical ones, between the level and that band's edge. They're given where they lie in the gap and both charges keep the carrier on the defect, and don't show that it glows. A width is at half height, for a Gaussian. It takes one vibration along the line for all those in the cell, and so is narrower than they would give wherever soft and stiff ones both take part. A cross-section is for direct capture by many phonons alone, into one final structure, and is the coefficient over √(3kT/m), with the density-of-states mass. It leaves out capture through excited or hydrogen-like states, other vibrations, Auger capture and light, so a real one can be far larger. The carrier is taken to be in its band, though many oxides trap holes by themselves. A host's atom between the sites, with an empty site beside it, has sometimes just swung aside by about 1 Å, with its bonds whole. A small v is a vacancy.", "notes_with_values_in_HSE06_unless_they_name_another_method": ["In this host HSE06 traps a hole with no defect, about 0.11 eV from its band's edge. So a defect binds one only by as much as its level is deeper than that.", "Some of these results are doubtful; see the notes after them."], "band_gap_eV": {"HSE06": 5.72, "DD-r²SCAN": 6.58, "HISS": 6.58, "r²SCAN": 4.59}, "level_above_valence_band_eV": {"HSE06": 4.18, "DD-r²SCAN": 4.51, "HISS": 4.66, "r²SCAN": 3.49}, "distance_between_the_minima_u½Å": {"HSE06": 2.84, "DD-r²SCAN": 2.66, "HISS": 2.63, "r²SCAN": 2.98}, "longest_move_of_an_atom_Å": {"HSE06": 0.35, "DD-r²SCAN": 0.32, "HISS": 0.32, "r²SCAN": 0.38}, "part_of_each_relaxation_energy_from_ions_beyond_the_cell_eV": 0.28, "states": [{"charge": -1, "net_spin_μB": 0, "structure_in_HSE06": "One Rh lies 0.30 Å from a 7-fold site of Hf, with 6 O at 1.97 to 2.23 Å.", "relaxation_energy_eV": {"HSE06": 1.45, "DD-r²SCAN": 1.46, "HISS": 1.55, "r²SCAN": 1.34}, "phonon_energy_meV": {"HSE06": 39, "DD-r²SCAN": 42, "HISS": 44, "r²SCAN": 36}, "Huang_Rhys_factor": {"HSE06": 33.0, "DD-r²SCAN": 32.0, "HISS": 32.0, "r²SCAN": 33.0}}, {"charge": -2, "net_spin_μB": 1, "structure_in_HSE06": "One Rh lies 0.32 Å from a 7-fold site of Hf, with 6 O at 2.02 to 2.53 Å.", "relaxation_energy_eV": {"HSE06": 1.29, "DD-r²SCAN": 1.35, "HISS": 1.45, "r²SCAN": 1.1}, "phonon_energy_meV": {"HSE06": 32, "DD-r²SCAN": 35, "HISS": 37, "r²SCAN": 29}, "Huang_Rhys_factor": {"HSE06": 35.0, "DD-r²SCAN": 34.0, "HISS": 35.0, "r²SCAN": 32.0}}], "electron_capture": {"reaction": "Rh_Hf(-1) + e⁻ → Rh_Hf(-2)", "centre": "repulsive", "energy_released_eV": {"HSE06": 1.54, "DD-r²SCAN": 2.07, "HISS": 1.92, "r²SCAN": 1.1}, "barrier_rests_on_an_extended_curve_in": "HSE06, HISS and r²SCAN", "barrier_on_the_curves_eV": {"HSE06": 0.01, "HISS": 0.03, "r²SCAN": 0.0}, "Marcus's_barrier_eV": {"HSE06": 0.01, "DD-r²SCAN": 0.08, "HISS": 0.03, "r²SCAN": 0.0}, "emitted_light_eV": {"HSE06": 0.24, "DD-r²SCAN": 0.73, "HISS": 0.47}, "its_width_at_0_K_eV": {"DD-r²SCAN": 0.5}, "absorbed_light_that_frees_the_carrier_eV": {"HSE06": 2.98, "DD-r²SCAN": 3.53, "HISS": 3.46, "r²SCAN": 2.43}, "direct_multiphonon_cross_section_at_300_K_cm²": {"HSE06": 2.9e-17, "DD-r²SCAN": 5.2e-19, "HISS": 1.2e-17, "r²SCAN": 3.9e-17}, "its_range_among_the_hybrids_in_decades": 1.7, "in_HSE06": {"coupling_eV_per_u½Å": 0.014, "coupling_taken_at": "Rh_Hf(-2)", "Sommerfeld_factor_at_300_K": 0.009, "coefficient_at_300_K_cm³_per_s": 2.7e-10, "cross_section_cm²": {"150 K": 7.6e-18, "450 K": 5e-17}, "its_activation_energy_near_300_K_eV": 0.04}}, "hole_capture": {"reaction": "Rh_Hf(-2) + h⁺ → Rh_Hf(-1)", "centre": "attractive", "energy_released_eV": {"HSE06": 4.18, "DD-r²SCAN": 4.51, "HISS": 4.66, "r²SCAN": 3.49}, "Marcus's_barrier_eV": {"HSE06": 1.44, "DD-r²SCAN": 1.71, "HISS": 1.67, "r²SCAN": 1.05}, "emitted_light_eV": {"HSE06": 2.74, "DD-r²SCAN": 3.05, "HISS": 3.11, "r²SCAN": 2.15}, "its_width_at_0_K_eV": {"HSE06": 0.57, "DD-r²SCAN": 0.58, "HISS": 0.6, "r²SCAN": 0.54}, "absorbed_light_that_frees_the_carrier_eV": {"HSE06": 5.48, "DD-r²SCAN": 5.85, "HISS": 6.11}, "doubts_on_the_cross_section": "The coupling along the line is very weak, as it is where symmetry forbids it, so other vibrations, or a band just past the edge, may carry the capture. An attractive centre often captures much faster through its hydrogen-like states.", "direct_multiphonon_cross_section_at_300_K_cm²": {"HSE06": "under 1e-24", "DD-r²SCAN": "under 1e-24", "HISS": "under 1e-24", "r²SCAN": "under 1e-24"}, "in_HSE06": {"coupling_eV_per_u½Å": 0.0018, "coupling_taken_at": "Rh_Hf(-2)", "Sommerfeld_factor_at_300_K": 30.0}}, "agreement_between_methods": {"the_level_lies": {"in the gap's upper half": "HSE06, DD-r²SCAN, HISS and r²SCAN"}, "the_lower_barrier_on_the_curves_is": {"the electron's": "HSE06, DD-r²SCAN, HISS and r²SCAN"}, "the_electron's_capture_is": {"inverted": "HSE06, DD-r²SCAN and HISS", "not inverted": "r²SCAN"}, "the_hole's_capture_is": {"inverted": "HSE06, DD-r²SCAN, HISS and r²SCAN"}, "range_of_λ_among_the_hybrids_as_percent_of_its_mean": 9}, "atoms_in_HSE06": {"orbital_that_takes_the_carrier": "By Löwdin's projections at x = 0.5 and one k-point, which can make like atoms differ, it has 63% on Rh1 (mostly d) and 12% on O1 (mostly p), and 1% on the half of the atoms that is furthest from the defect.", "bonds_and_near_distances_that_change_most_Å_from_-1_to_-2": ["O6–Rh1 2.231 → 2.535", "O1–Rh1 1.967 → 2.203", "Hf2–O6 2.272 → 2.112", "O3–Rh1 2.069 → 2.167", "Hf1–O1 2.064 → 1.985", "Hf1–O7 2.155 → 2.229"], "columns": "atom | place at x = 0, in Å from the defect's middle | move to x = 1, in Å | moments at x = 0 and 1, in μB | Bader charges likewise", "nearest_atoms": ["Rh1 | 0.00 0.00 0.00 | 0.00 -0.08 -0.04 | 0.00 0.80 | 1.45 1.11", "O2 | -1.70 0.99 -0.03 | -0.03 -0.03 0.02 | 0.00 0.00 | -1.22 -1.26", "O3 | 1.12 1.45 -0.96 | 0.05 0.04 0.01 | 0.00 0.01 | -1.30 -1.34", "O4 | -1.02 -1.54 0.95 | -0.02 -0.10 -0.01 | 0.00 0.01 | -1.26 -1.28", "O5 | 1.65 -1.20 -0.69 | 0.03 -0.04 -0.05 | 0.00 0.00 | -1.33 -1.35", "O6 | 0.75 1.27 1.67 | 0.06 0.16 0.14 | 0.00 0.03 | -1.33 -1.36", "Hf1 | -2.40 0.34 -1.91 | 0.05 -0.02 0.00 | 0.00 0.00 | 2.77 2.75", "Hf2 | -0.34 2.87 2.86 | 0.02 0.00 0.01 | 0.00 0.01 | 2.77 2.77", "O7 | -3.97 1.45 -0.94 | -0.03 0.01 0.01 | 0.00 0.00 | -1.41 -1.42", "O8 | -0.22 -1.62 -4.23 | 0.07 -0.12 -0.14 | 0.00 0.00 | -1.36 -1.36"]}, "curves_in_HSE06": {"columns": "x | Q in u½Å | the cell's energy in eV above its own minimum, of Rh_Hf(-1) | of Rh_Hf(-2). Brackets mark a point that the curve leaves out, as one charge's electrons are changing their state there or before it, and a dash one that wasn't obtained.", "points": ["-1.14 | -3.24 | 2.634 | –", "-0.87 | -2.48 | 1.430 | (3.241)", "-0.60 | -1.71 | 0.628 | (2.303)", "-0.32 | -0.91 | 0.167 | (1.579)", "0.00 | 0.00 | 0.000 | (1.009)", "0.25 | 0.71 | 0.087 | 0.599", "0.50 | 1.42 | 0.326 | 0.265", "0.75 | 2.13 | 0.692 | 0.065", "1.00 | 2.84 | 1.162 | 0.000", "1.37 | 3.87 | 1.999 | 0.130", "1.79 | 5.07 | 3.150 | 0.586", "2.23 | 6.33 | 4.533 | 1.391", "2.71 | 7.67 | 6.190 | 2.599"]}, "host_crystal": {"primitive_cell_Å": ["5.1136 0.0000 -0.0068", "0.0000 5.1816 0.0000", "-0.8647 0.0000 5.2237"], "supercell_matrix": [[-1, 2, -1], [1, 2, 1], [2, -1, -1]], "nearest_image_Å": 12.4, "means_over_directions_in_r²SCAN": {"optical_permittivity": 4.55, "static_permittivity": 17.6, "mean_longitudinal_optical_phonon_meV": 83}, "masses_of_one_band_and_valley_in_HSE06": {"electron": {"density_of_states": 1.6, "harmonic_mean": 1.3}, "hole": {"density_of_states": 3.1, "harmonic_mean": 2.7}}}, "notes_on_the_results": {"notes_with_values_in_HSE06_unless_they_name_another_method": ["In HSE06, HISS and r²SCAN the carrier changes its orbital on the defect between the minima. The curves keep to one orbital, so barriers beyond that change are less sure."]}, "run_times": ["HSE06 relaxation and search for lower electronic states in our DFT code, 3 runs (144 atoms): 42 to 48 s each on one H200.", "HSE06 in our DFT code: both charges' relaxations, the points of both curves, and the searches for lower electronic states (144 atoms): 289 s on one H200.", "HSE06 relaxation of the perfect supercell, and band edges in the primitive cell, in our DFT code (144 atoms): 19 s on one H200.", "HSE06 electron–phonon couplings with the band edges in our DFT code (144 atoms): 165 s on one H200.", "DD-r²SCAN in our DFT code: both charges' relaxations, the points of both curves, and the searches for lower electronic states (144 atoms): 441 s on one H200.", "DD-r²SCAN relaxation of the perfect supercell, and band edges in the primitive cell, in our DFT code (144 atoms): 17 s on one H200.", "HISS in our DFT code: both charges' relaxations, the points of both curves, and the searches for lower electronic states (144 atoms): 402 s on one H200.", "HISS relaxation of the perfect supercell, and band edges in the primitive cell, in our DFT code (144 atoms): 49 s on one H200.", "r²SCAN in our DFT code: both charges' relaxations, the points of both curves, and the searches for lower electronic states (144 atoms): 1,261 s on 32 vCPUs (AMD EPYC).", "r²SCAN relaxation of the perfect supercell, and band edges in the primitive cell, in our DFT code (144 atoms): 20 s on 32 vCPUs (AMD EPYC)."]}